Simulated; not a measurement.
{"material": "amorphous Be₀.₅Si₀.₅O₁.₀₉N₀.₂₇ on monolayer MoS₂", "family": "amorphous insulators on monolayer channels", "design": {"channel": "MoS2", "host": "Be", "guest": "Si", "share": 0.5, "nitrogen": 0.2}, "what": "one periodic stack of amorphous Be₀.₅Si₀.₅O₁.₀₉N₀.₂₇ and monolayer MoS₂, with two interfaces", "formula": "Be31Mo12H8N18O70S24Si31", "method": "A stack is periodic, with one perfect trigonal prismatic sheet of 12 formula units between the two faces of a film of the insulator. The film was melted and quenched alone by the learned potential PET-MAD, with every mass set to 25 u, and four hydrogens on each face, which extra anions balance (two H₂O in an oxide). Restraints kept it within 21 Å, the anions apart, and each hydrogen on an anion near its face. That potential, with D3's dispersion, laid the sheet on the film and set the stack's height. Then r²SCAN+rVV10 relaxed its atoms for up to about eight steps at Γ, and r²SCAN at one other k-point lined up the sheet and the film's middle by the potentials at their atoms. The insulator's edges are medians over 6 cells of the glass alone, which PET-MAD quenched and r²SCAN relaxed. They are from PBE0 with 1/ε∞ of exact exchange, in one snapshot of PET-MAD's zero-point and 300 K vibrations. The sheet is cut from the 2H crystal, as r²SCAN+rVV10 relaxes that. Its edges are the free sheet's in HSE06, each moved as spin–orbit coupling moves r²SCAN's. The code is our DFT code, but for the crystal, the spin–orbit shifts and the glass's ε∞, which are VASP's. VASP is version 6.6.1, in our patched build r9 for the channel, and its unpatched build for the permittivity. Stacks and cells of the glass are tested by their structures, with limits of our own, and those that fail are left out of the means. A stack fails if its film flew apart in the melt, if its film is polarised, if it holds a molecule of N₂, or if it partly crystallised. A cell of the glass fails for either of the last two reasons, and also counts as partly crystallised if neighbouring cations' bond-order vectors q₆ overlap by over 0.5 on average. One with a bond between two anions is also run in r²SCAN on 2×2×2 k-points, and fails unless it has a gap of at least 0.5 eV there. Any that fail several tests are counted under only one. The method's own check against measurements was made without these tests. A film counts as polarised if its ions' formal charges, such as −2 for O, add up to a dipole of over 15 e Å, or if its potential varies by over 1 eV with depth. That potential is r²SCAN's at the atoms, less the bulk glass's, averaged over each of six layers 3 Å deep, and without the part that the two surfaces share in the median of this design's films.", "check_against_measurements": {"summary": "This method failed its check, against 20 barriers for holes by photoemission on MoS₂ and WS₂ of one or more layers. A change of insulator was 1.31 eV off (root mean square), where 0.5 was allowed and predicting no change gives 1.28. The values were 1.0 eV off, and the worst, one each of TiO₂ and ZnO, 2.5 eV. Three changes of channel on silica were 0.95 eV off, against 0.57. Six conduction edges by internal photoemission were from 0.4 eV too low to 1.4 eV too high. These figures are from before hydrogen was tethered to the anions in the melt. The channel's gap, which the barrier for electrons subtracts, is unchecked, as are the density, the permittivity and the bonds.", "properties": {}}, "caveats": ["A stack has a gap if r²SCAN gives it over 0.3 eV at its one k-point. The others are averaged in, and the mean is unsound if they are the majority.", "By our own rule, a cell is partly crystallised if its cations' strongest Bragg peak is over half a perfect crystal's. Glassy ones have 0.15 to 0.4 of it, and some lie between.", "The hybrid's gaps of these glasses can miss those of real films by about 2 eV either way. Silica's is 9.9 eV against a measured 8.9 (Afanas'ev and Stesmans, 2000).", "The quick quench leaves defects in some films, such as molecules of water, or silicon with under four anions."], "caution": "Some of these results are doubtful; see the notes after them.", "against_photoemission": "This very pair wasn't compared. In the check's SiO₂ on monolayer MoS₂, the insulator's conduction edge over the channel's valence edge is 1.41 eV above one group's measured value. In the check's SiO₂ on multilayer MoS₂, the insulator's conduction edge over the channel's valence edge is 0.97 eV above one group's measured value. Nitrogen moves the valence edge, and this design may miss by another amount.", "this_stack": {"electron_barrier_ev": 3.06, "hole_barrier_ev": 2.252, "r2scan_gap_at_one_k_point_ev": 2.098}, "mean_of_all_stacks": {"electron_barrier_ev": 3.053, "hole_barrier_ev": 2.253, "percent_with_a_gap": 100.0}, "stacks_in_the_mean": "6 of 16", "partly_crystallised": false, "strongest_bragg_peak_of_the_cations": 0.216, "closest_pair_across_without_hydrogen": {"atoms": "S–Be", "angstrom": 2.73}, "hydrogens_on_no_anion": 0, "oxygens_with_two_or_more_hydrogens": 0, "silicons_with_under_four_anions": 2, "quench_ps": 14.7, "structure_from_learned_potential": {"lattice_angstrom": [[11.0, 0.0, 0.0], [-5.5, 9.526, 0.0], [0.0, 0.0, 28.292]], "sites_fractional": [["Mo", 0.1788, 0.6813, 0.052], ["S", 0.8484, 0.3482, 0.9984], ["S", 0.847, 0.3483, 0.1075], ["Mo", 0.345, 0.0149, 0.0518], ["S", 0.0122, 0.681, 0.9974], ["S", 0.0131, 0.6823, 0.1072], ["Mo", 0.1788, 0.1811, 0.0524], ["S", 0.8473, 0.8494, 0.9969], ["S", 0.8457, 0.848, 0.1068], ["Mo", 0.3454, 0.5147, 0.0516], ["S", 0.0128, 0.1818, 0.9976], ["S", 0.0124, 0.1807, 0.1074], ["Mo", 0.5126, 0.8492, 0.0509], ["S", 0.178, 0.5143, 0.9972], ["S", 0.1806, 0.5162, 0.1072], ["Mo", 0.5119, 0.3477, 0.0523], ["S", 0.1785, 0.015, 0.9972], ["S", 0.1793, 0.0149, 0.1071], ["Mo", 0.6798, 0.6823, 0.0514], ["S", 0.3453, 0.347, 0.9972], ["S", 0.3458, 0.3491, 0.1071], ["Mo", 0.8466, 0.015, 0.0521], ["S", 0.5124, 0.6813, 0.9962], ["S", 0.5131, 0.6839, 0.1053], ["Mo", 0.6798, 0.1816, 0.0525], ["S", 0.3443, 0.848, 0.9966], ["S", 0.3459, 0.849, 0.1061], ["Mo", 0.8466, 0.5146, 0.0526], ["S", 0.513, 0.1817, 0.9975], ["S", 0.5114, 0.1809, 0.107], ["Mo", 0.0129, 0.8484, 0.0521], ["S", 0.6797, 0.514, 0.9974], ["S", 0.6786, 0.5159, 0.1069], ["Mo", 0.0137, 0.3479, 0.0528], ["S", 0.6812, 0.0167, 0.9968], ["S", 0.6791, 0.0142, 0.1068], ["Be", 0.8331, 0.4364, 0.7574], ["O", 0.7627, 0.144, 0.859], ["O", 0.9051, 0.8917, 0.5786], ["N", 0.7711, 0.5554, 0.4525], ["O", 0.6154, 0.3071, 0.4869], ["O", 0.3077, 0.5229, 0.4953], ["Be", 0.8381, 0.1625, 0.4381], ["Si", 0.7342, 0.2745, 0.8479], ["Be", 0.0226, 0.5032, 0.8195], ["Si", 0.4589, 0.6186, 0.3082], ["N", 0.0647, 0.8665, 0.7477], ["Be", 0.1159, 0.1996, 0.2867], ["O", 0.8953, 0.7473, 0.8274], ["O", 0.3021, 0.048, 0.7959], ["O", 0.3153, 0.879, 0.2834], ["Si", 0.7842, 0.0112, 0.669], ["O", 0.7864, 0.9075, 0.8429], ["Be", 0.2492, 0.0759, 0.65], ["O", 0.9082, 0.6584, 0.5961], ["Si", 0.2559, 0.6228, 0.4742], ["O", 0.2381, 0.2676, 0.4883], ["O", 0.3101, 0.5758, 0.6825], ["O", 0.6828, 0.4059, 0.2864], ["O", 0.0784, 0.6615, 0.8222], ["O", 0.1547, 0.2264, 0.2327], ["Si", 0.7391, 0.8542, 0.5773], ["N", 0.7711, 0.1979, 0.4799], ["N", 0.1269, 0.8965, 0.3475], ["O", 0.9521, 0.765, 0.5093], ["O", 0.4992, 0.0561, 0.7445], ["Si", 0.474, 0.4994, 0.2405], ["O", 0.7962, 0.8176, 0.7545], ["Si", 0.9622, 0.8348, 0.3281], ["O", 0.0544, 0.7468, 0.4293], ["N", 0.8675, 0.6938, 0.296], ["O", 0.1516, 0.7188, 0.6817], ["O", 0.1152, 0.5443, 0.4432], ["Be", 0.2265, 0.0611, 0.5798], ["O", 0.1572, 0.0449, 0.4305], ["O", 0.3693, 0.3899, 0.7025], ["O", 0.4683, 0.7509, 0.2806], ["N", 0.219, 0.6984, 0.364], ["O", 0.3304, 0.4114, 0.8566], ["O", 0.4912, 0.2887, 0.7607], ["O", 0.9774, 0.0254, 0.4904], ["Si", 0.5387, 0.9334, 0.7448], ["O", 0.7318, 0.9661, 0.5399], ["Be", 0.9093, 0.9759, 0.4394], ["Be", 0.978, 0.8346, 0.6182], ["Be", 0.5314, 0.5413, 0.3897], ["Be", 0.9886, 0.9214, 0.5305], ["Be", 0.4177, 0.0389, 0.2907], ["Be", 0.7616, 0.7814, 0.2798], ["Si", 0.1495, 0.1004, 0.4817], ["O", 0.8887, 0.1226, 0.7868], ["Si", 0.6836, 0.0742, 0.5233], ["O", 0.482, 0.8585, 0.2091], ["O", 0.606, 0.17, 0.4028], ["O", 0.1398, 0.9516, 0.6196], ["Be", 0.7509, 0.3174, 0.5186], ["O", 0.0023, 0.2999, 0.7205], ["O", 0.4162, 0.4597, 0.6148], ["Si", 0.7698, 0.7751, 0.8115], ["O", 0.1788, 0.2647, 0.7782], ["O", 0.8658, 0.8258, 0.4267], ["Be", 0.297, 0.2352, 0.2503], ["Be", 0.2763, 0.7008, 0.6909], ["N", 0.9197, 0.6002, 0.7452], ["Be", 0.2429, 0.0597, 0.3332], ["O", 0.6901, 0.3412, 0.198], ["O", 0.5151, 0.1395, 0.256], ["O", 0.5741, 0.1925, 0.8282], ["O", 0.283, 0.1132, 0.704], ["Si", 0.7842, 0.4923, 0.5947], ["Be", 0.9254, 0.6438, 0.5419], ["O", 0.6261, 0.6334, 0.8198], ["Be", 0.5532, 0.7644, 0.2217], ["Si", 0.606, 0.4492, 0.473], ["Be", 0.6512, 0.2197, 0.4516], ["N", 0.4535, 0.631, 0.3672], ["Be", 0.3791, 0.624, 0.7353], ["O", 0.9175, 0.5246, 0.3797], ["O", 0.2289, 0.1555, 0.298], ["O", 0.5182, 0.978, 0.5057], ["N", 0.7531, 0.3687, 0.8972], ["Be", 0.6872, 0.337, 0.6777], ["O", 0.6672, 0.5285, 0.3657], ["O", 0.7206, 0.8424, 0.2352], ["O", 0.8448, 0.3937, 0.8101], ["O", 0.3998, 0.7793, 0.7313], ["Si", 0.3815, 0.8838, 0.474], ["Si", 0.9024, 0.7219, 0.454], ["Si", 0.462, 0.0357, 0.3874], ["O", 0.6247, 0.456, 0.5934], ["O", 0.3958, 0.0814, 0.3431], ["O", 0.634, 0.6969, 0.5634], ["O", 0.6568, 0.9636, 0.7067], ["Be", 0.5453, 0.5406, 0.575], ["O", 0.0054, 0.2002, 0.3182], ["O", 0.4945, 0.6121, 0.2016], ["Be", 0.4725, 0.3364, 0.6186], ["Si", 0.5837, 0.3024, 0.2432], ["N", 0.0943, 0.4117, 0.8114], ["O", 0.4922, 0.9091, 0.3686], ["Be", 0.2158, 0.0133, 0.7519], ["O", 0.7654, 0.3218, 0.7192], ["Si", 0.2545, 0.4192, 0.8085], ["Si", 0.3725, 0.422, 0.4823], ["N", 0.4527, 0.3393, 0.2315], ["O", 0.3754, 0.552, 0.7798], ["O", 0.3928, 0.746, 0.4416], ["Si", 0.7599, 0.0291, 0.8222], ["N", 0.479, 0.4451, 0.4357], ["O", 0.1509, 0.3079, 0.6455], ["Si", 0.3886, 0.7408, 0.3799], ["Si", 0.9294, 0.8913, 0.7184], ["O", 0.3451, 0.4773, 0.2789], ["Be", 0.8619, 0.271, 0.699], ["Be", 0.0155, 0.2116, 0.6731], ["Si", 0.9128, 0.0677, 0.3502], ["Si", 0.0736, 0.6208, 0.3995], ["Be", 0.7812, 0.5175, 0.3966], ["Be", 0.7822, 0.2382, 0.6128], ["O", 0.5047, 0.4568, 0.5197], ["O", 0.6068, 0.9401, 0.7963], ["Si", 0.4653, 0.1422, 0.7854], ["O", 0.1692, 0.0249, 0.5292], ["Si", 0.024, 0.7244, 0.7061], ["Be", 0.2145, 0.8134, 0.327], ["Be", 0.1734, 0.9196, 0.4121], ["Si", 0.0304, 0.2689, 0.7747], ["N", 0.883, 0.0825, 0.406], ["N", 0.8685, 0.9165, 0.3231], ["Si", 0.7108, 0.5525, 0.3087], ["O", 0.7859, 0.3809, 0.6314], ["O", 0.7059, 0.8899, 0.6292], ["N", 0.6024, 0.6085, 0.2855], ["Si", 0.3032, 0.4325, 0.6575], ["O", 0.8406, 0.4732, 0.5417], ["N", 0.3398, 0.9594, 0.4315], ["N", 0.9391, 0.0287, 0.6901], ["N", 0.8405, 0.178, 0.6511], ["Be", 0.4034, 0.8292, 0.257], ["O", 0.7046, 0.1929, 0.5636], ["O", 0.9288, 0.7795, 0.6741], ["Si", 0.9932, 0.7172, 0.7924], ["Si", 0.4176, 0.2774, 0.711], ["O", 0.2619, 0.7503, 0.5063], ["O", 0.5381, 0.3132, 0.6703], ["O", 0.3443, 0.1809, 0.6093], ["H", 0.1473, 0.2881, 0.2106], ["H", 0.7869, 0.4069, 0.2045], ["H", 0.4747, 0.9021, 0.1809], ["H", 0.7724, 0.9423, 0.2312], ["H", 0.2804, 0.3279, 0.8752], ["H", 0.6856, 0.3216, 0.9241], ["H", 0.5342, 0.609, 0.807], ["H", 0.7704, 0.4671, 0.8924]]}, "structure_after_r2scan": {"lattice_angstrom": [[11.0, 0.0, 0.0], [-5.5, 9.526, 0.0], [0.0, 0.0, 28.292]], "sites_fractional": [["Mo", 0.2191, 0.7565, 0.057], ["S", 0.8872, 0.4249, 0.0022], ["S", 0.8865, 0.4237, 0.1122], ["Mo", 0.3848, 0.09, 0.0562], ["S", 0.0523, 0.7563, 0.0018], ["S", 0.0528, 0.7576, 0.1123], ["Mo", 0.2191, 0.2569, 0.0563], ["S", 0.886, 0.9238, 0.0014], ["S", 0.8864, 0.9242, 0.1119], ["Mo", 0.3862, 0.5908, 0.057], ["S", 0.0523, 0.2576, 0.0015], ["S", 0.0529, 0.2569, 0.1119], ["Mo", 0.5534, 0.9253, 0.0563], ["S", 0.2196, 0.5905, 0.0017], ["S", 0.2201, 0.5906, 0.1125], ["Mo", 0.5521, 0.4238, 0.0566], ["S", 0.2181, 0.0898, 0.0011], ["S", 0.2194, 0.0907, 0.1118], ["Mo", 0.7202, 0.7574, 0.0568], ["S", 0.3859, 0.4246, 0.0013], ["S", 0.3845, 0.4223, 0.1114], ["Mo", 0.8857, 0.0905, 0.0566], ["S", 0.5533, 0.7575, 0.0016], ["S", 0.5548, 0.7605, 0.1115], ["Mo", 0.7193, 0.2575, 0.0569], ["S", 0.3851, 0.9227, 0.0013], ["S", 0.3863, 0.9245, 0.1116], ["Mo", 0.886, 0.5905, 0.0573], ["S", 0.552, 0.257, 0.0016], ["S", 0.55, 0.2556, 0.1111], ["Mo", 0.0525, 0.9238, 0.0567], ["S", 0.72, 0.5906, 0.0017], ["S", 0.7185, 0.5899, 0.1123], ["Mo", 0.0534, 0.4244, 0.0571], ["S", 0.72, 0.0918, 0.0012], ["S", 0.7194, 0.0909, 0.112], ["Be", 0.8218, 0.4162, 0.7563], ["O", 0.7531, 0.1236, 0.858], ["O", 0.8935, 0.8709, 0.578], ["N", 0.7609, 0.5353, 0.4513], ["O", 0.606, 0.2862, 0.4873], ["O", 0.3038, 0.5084, 0.4889], ["Be", 0.8383, 0.1496, 0.4387], ["Si", 0.7263, 0.2554, 0.8472], ["Be", 0.0132, 0.483, 0.8186], ["Si", 0.4418, 0.5902, 0.311], ["N", 0.0552, 0.8472, 0.7469], ["Be", 0.1139, 0.1935, 0.2853], ["O", 0.8852, 0.7266, 0.8264], ["O", 0.2924, 0.0317, 0.7956], ["O", 0.3035, 0.8725, 0.2812], ["Si", 0.7741, 0.9919, 0.6683], ["O", 0.7794, 0.8892, 0.8419], ["Be", 0.2391, 0.0563, 0.6488], ["O", 0.8995, 0.6385, 0.5949], ["Si", 0.2534, 0.6083, 0.4665], ["O", 0.2265, 0.2492, 0.4892], ["O", 0.3013, 0.5567, 0.6813], ["O", 0.6723, 0.3956, 0.2871], ["O", 0.0692, 0.642, 0.8214], ["O", 0.1489, 0.2138, 0.2308], ["Si", 0.7278, 0.834, 0.577], ["N", 0.7643, 0.1806, 0.4796], ["N", 0.1167, 0.8891, 0.346], ["O", 0.9401, 0.7451, 0.508], ["O", 0.4879, 0.0355, 0.7444], ["Si", 0.4693, 0.4907, 0.2387], ["O", 0.7863, 0.7977, 0.7537], ["Si", 0.9525, 0.8276, 0.3268], ["O", 0.0449, 0.7304, 0.4275], ["N", 0.8551, 0.686, 0.2951], ["O", 0.1426, 0.7003, 0.6809], ["O", 0.1085, 0.5268, 0.4374], ["Be", 0.2163, 0.0394, 0.5789], ["O", 0.141, 0.0263, 0.4304], ["O", 0.3594, 0.3695, 0.7012], ["O", 0.4176, 0.7242, 0.302], ["N", 0.2068, 0.6895, 0.3597], ["O", 0.3183, 0.3837, 0.8545], ["O", 0.4825, 0.27, 0.7596], ["O", 0.9644, 0.0063, 0.4901], ["Si", 0.5288, 0.9138, 0.7443], ["O", 0.72, 0.9455, 0.5399], ["Be", 0.9061, 0.9591, 0.4372], ["Be", 0.9675, 0.8147, 0.6175], ["Be", 0.5193, 0.5174, 0.3909], ["Be", 0.9757, 0.9007, 0.5296], ["Be", 0.4096, 0.0306, 0.2891], ["Be", 0.7532, 0.7716, 0.2788], ["Si", 0.1368, 0.0822, 0.4819], ["O", 0.8768, 0.1029, 0.7849], ["Si", 0.673, 0.0533, 0.5215], ["O", 0.4722, 0.8316, 0.2174], ["O", 0.5989, 0.1596, 0.4019], ["O", 0.1294, 0.9315, 0.619], ["Be", 0.7409, 0.2969, 0.5182], ["O", 0.9914, 0.2822, 0.7192], ["O", 0.4058, 0.4392, 0.6136], ["Si", 0.7604, 0.7555, 0.8105], ["O", 0.1666, 0.2421, 0.776], ["O", 0.8557, 0.807, 0.4247], ["Be", 0.2931, 0.2274, 0.2488], ["Be", 0.267, 0.6811, 0.6901], ["N", 0.9106, 0.5805, 0.7443], ["Be", 0.2369, 0.0521, 0.3323], ["O", 0.6976, 0.3395, 0.2004], ["O", 0.5102, 0.1307, 0.2545], ["O", 0.5661, 0.1744, 0.8274], ["O", 0.2737, 0.0932, 0.7029], ["Si", 0.7744, 0.4725, 0.5933], ["Be", 0.9171, 0.6244, 0.5404], ["O", 0.6164, 0.6143, 0.8194], ["Be", 0.5629, 0.757, 0.2078], ["Si", 0.5963, 0.4267, 0.4721], ["Be", 0.6419, 0.1995, 0.4515], ["N", 0.4384, 0.5996, 0.3697], ["Be", 0.3692, 0.6036, 0.7342], ["O", 0.9077, 0.5114, 0.3768], ["O", 0.2272, 0.1505, 0.297], ["O", 0.5112, 0.9586, 0.5007], ["N", 0.7487, 0.348, 0.8971], ["Be", 0.6767, 0.3172, 0.6762], ["O", 0.6576, 0.516, 0.3649], ["O", 0.715, 0.8307, 0.2318], ["O", 0.8355, 0.3742, 0.809], ["O", 0.3909, 0.7595, 0.7304], ["Si", 0.3747, 0.8646, 0.4681], ["Si", 0.8921, 0.7029, 0.4523], ["Si", 0.4546, 0.0251, 0.386], ["O", 0.6148, 0.4364, 0.592], ["O", 0.3887, 0.0723, 0.3414], ["O", 0.6217, 0.6771, 0.5632], ["O", 0.647, 0.9472, 0.706], ["Be", 0.5346, 0.5203, 0.5736], ["O", 0.0055, 0.1963, 0.3175], ["O", 0.4903, 0.6005, 0.1986], ["Be", 0.4621, 0.316, 0.6172], ["Si", 0.58, 0.2943, 0.2427], ["N", 0.0848, 0.3911, 0.81], ["O", 0.488, 0.9029, 0.3664], ["Be", 0.2061, 0.9957, 0.7513], ["O", 0.7539, 0.3024, 0.718], ["Si", 0.2435, 0.3961, 0.8067], ["Si", 0.363, 0.4011, 0.4802], ["N", 0.4502, 0.3316, 0.2293], ["O", 0.365, 0.5298, 0.7785], ["O", 0.3841, 0.7345, 0.434], ["Si", 0.7505, 0.0093, 0.8211], ["N", 0.4672, 0.4132, 0.4345], ["O", 0.1407, 0.2888, 0.6444], ["Si", 0.3822, 0.7279, 0.3667], ["Si", 0.9195, 0.8721, 0.7175], ["O", 0.3352, 0.4634, 0.2751], ["Be", 0.8505, 0.2516, 0.6976], ["Be", 0.005, 0.1929, 0.672], ["Si", 0.9094, 0.0627, 0.3486], ["Si", 0.0653, 0.6073, 0.396], ["Be", 0.7705, 0.4989, 0.395], ["Be", 0.7701, 0.2163, 0.6112], ["O", 0.4951, 0.4393, 0.5184], ["O", 0.5969, 0.9184, 0.7956], ["Si", 0.4558, 0.1241, 0.7849], ["O", 0.1565, 0.0043, 0.5287], ["Si", 0.0144, 0.7053, 0.7054], ["Be", 0.2009, 0.8053, 0.3247], ["Be", 0.1638, 0.9053, 0.4113], ["Si", 0.0194, 0.2491, 0.7732], ["N", 0.8829, 0.071, 0.405], ["N", 0.8616, 0.9119, 0.3203], ["Si", 0.7012, 0.5431, 0.3085], ["O", 0.7749, 0.3599, 0.63], ["O", 0.695, 0.8684, 0.6292], ["N", 0.5905, 0.5995, 0.2847], ["Si", 0.2935, 0.4128, 0.6564], ["O", 0.8315, 0.4528, 0.5406], ["N", 0.3306, 0.949, 0.4293], ["N", 0.9292, 0.0098, 0.6895], ["N", 0.8304, 0.1584, 0.6499], ["Be", 0.3876, 0.8063, 0.2638], ["O", 0.6909, 0.1701, 0.5625], ["O", 0.9181, 0.7597, 0.6733], ["Si", 0.9835, 0.6969, 0.7915], ["Si", 0.4081, 0.2574, 0.7099], ["O", 0.2564, 0.7314, 0.5008], ["O", 0.5277, 0.2931, 0.6689], ["O", 0.3342, 0.1603, 0.6081], ["H", 0.1375, 0.2731, 0.2085], ["H", 0.7927, 0.3925, 0.2115], ["H", 0.4618, 0.8881, 0.1934], ["H", 0.7689, 0.9314, 0.2293], ["H", 0.2692, 0.2966, 0.8713], ["H", 0.6863, 0.3005, 0.9252], ["H", 0.5243, 0.5886, 0.8064], ["H", 0.7656, 0.4467, 0.8935]]}, "definitions": "The barrier for holes is the channel's valence edge less the insulator's, and that for electrons is the insulator's conduction edge less the channel's. By our own rule, the glass's valence edge passes over one filled level for every 20 anions, which in oxides usually puts it 0.2 to 0.7 eV under the highest, and with nitrogen can put it further. Its conduction edge passes over up to as many empty levels that are spread over fewer than ten atoms.", "notes_on_the_results": {"caveats": ["The barriers rest on the dipoles of the film's faces, which the potential and the assumed amount of hydrogen set, and the standard errors leave that out. The potential feels no long-range field, and nothing keeps a film unpolarised. So a stack's barriers are for the film's middle, between faces whose own can differ by up to 1 eV in the stacks that count. An insulator that is grown on a sheet may meet it quite differently, and its screening of the sheet's gap isn't included."]}, "run_times": ["r²SCAN and HSE06 on the channel in our DFT code, 2 runs (3 to 12 atoms): 8 to 30 s each on 16 vCPUs (AMD EPYC, Intel Xeon).", "melt, quench and vibrations of the glass with PET-MAD, 6 runs (132 atoms): 3,693 to 4,147 s each on 4 vCPUs (AMD EPYC).", "r²SCAN relaxation of the glass in our DFT code, 6 runs (132 atoms): 195 to 330 s each on 16 vCPUs (AMD EPYC, Intel Xeon).", "levels of the glass in our DFT code, once with HSE06 and twice with dielectric-dependent PBE0, 6 runs (132 atoms): 140 to 276 s each on 16 vCPUs (AMD EPYC, Intel Xeon).", "melt and quench of the film with PET-MAD, 16 runs (158 atoms): 1,900 to 3,773 s each on 4 vCPUs (AMD EPYC, Intel Xeon).", "relaxation of the sheet on the film with PET-MAD and D3, 16 runs (194 atoms): 597 to 996 s each on 4 vCPUs (AMD EPYC).", "r²SCAN+rVV10 relaxation of the stack in our DFT code, 16 runs (194 atoms): 61 to 322 s each on 16 vCPUs (AMD EPYC, Intel Xeon)."]}